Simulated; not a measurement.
{"material": "amorphous Ge₀.₆Hf₀.₄O₂ on GaN", "family": "amorphous insulators on GaN and silicon carbide", "design": {"channel": "GaN", "host": "Ge", "guest": "Hf", "share": 0.4, "nitrogen": 0}, "what": "one periodic stack of amorphous Ge₀.₆Hf₀.₄O₂ and GaN(0001), with two interfaces", "formula": "Ga120Hf15Ge23H18N120O85", "method": "Quenched from the melt with the learned potential PET-MAD, and partly relaxed in r²SCAN with the channel's inner planes held. The barriers use this stack's line-up, HSE06 edges for the channel, and dielectric-dependent PBE0 edges for the vibrating glass. The channel is two mirrored halves, whose backs are capped with hydrogen and face each other across a gap.", "check_against_measurements": {"summary": "Barriers for holes were compared with 18 photoemission values from three groups, mostly of simple oxides on GaN. A change of insulator within one group's values was 0.63 eV off, against 1.03 eV for predicting no change, but among the metal oxides alone it was hardly better than predicting no change. Barriers for electrons failed the same check (1.6 eV off, no better than no change), and oxynitrides, the interface's own dipole and the other properties are unchecked.", "properties": {"barrier for holes": {"bar": "missed, with an error in a change of 0.63 eV, where 0.5 was allowed and predicting no change gives 1.03", "least_change_taken_as_resolved": "0.65 eV"}}, "failed": {"barrier for electrons": "an error in a change of 1.63 eV, against a bar of 0.50 and 1.60 for predicting no change"}}, "known_limit": "Against 12 measured cases on GaN and SiC, ten of this method's conduction edges were within about 0.8 eV, as often high as low. MgO's was about 3 eV too low, and that of an oxide of Al and Ti 1.5 eV too high. So a change in the barrier for electrons between insulators was no better than predicting none.", "caveats": ["By our own rule, a cell is partly crystallised if its cations' strongest Bragg peak is over half a perfect crystal's. Glassy ones have 0.15 to 0.4 of it, and some lie between.", "The hybrid's gaps of these glasses can miss those of real films by about 2 eV either way. Silica's is 9.9 eV against a measured 8.9 (Afanas'ev and Stesmans, 2000), and MgO's barriers on GaN are 2.3 eV for holes and 0.1 for electrons, against a measured 1.2 and 2.8 (Supardan and colleagues, 2019)."], "quench_ps": 13.8, "partly_crystallised": false, "strongest_bragg_peak_of_the_cations": 0.218, "barriers_ev": {"electrons": 1.417, "holes": 1.288}, "r2scan_gap_at_one_k_point_ev": 2.267, "largest_force_left_ev_angstrom": 0.339, "structure_from_learned_potential": {"lattice_angstrom": [[9.567, 5.524, 0.0], [-9.567, 5.524, 0.0], [0.0, 0.0, 46.63]], "sites_fractional": [["Ga", 0.0011, 0.5043, 0.6007], ["Ga", 0.1598, 0.8374, 0.6033], ["Ga", 0.9999, 0.0001, 0.5957], ["Ga", 0.1675, 0.3347, 0.6013], ["Ga", 0.3319, 0.6672, 0.6008], ["Ga", 0.3376, 0.1642, 0.6034], ["Ga", 0.4945, 0.5003, 0.601], ["Ga", 0.6623, 0.8311, 0.6029], ["Ga", 0.5014, 0.0033, 0.6032], ["Ga", 0.6658, 0.3373, 0.6007], ["Ga", 0.8287, 0.6651, 0.6018], ["Ga", 0.8369, 0.1751, 0.6018], ["N", 0.1668, 0.6736, 0.5885], ["N", 0.3321, 0.9949, 0.5881], ["N", 0.1698, 0.1659, 0.5885], ["N", 0.33, 0.4992, 0.5867], ["N", 0.5013, 0.8374, 0.5885], ["N", 0.4977, 0.3325, 0.5877], ["N", 0.6645, 0.6675, 0.5877], ["N", 0.8326, 0.004, 0.5894], ["N", 0.6674, 0.1697, 0.5882], ["N", 0.8328, 0.5011, 0.5874], ["N", 0.9926, 0.8308, 0.5867], ["N", 0.0009, 0.3369, 0.5871], ["Ga", 0.1671, 0.6682, 0.5464], ["Ga", 0.3333, 0.9988, 0.5466], ["Ga", 0.1692, 0.1681, 0.5458], ["Ga", 0.3332, 0.5, 0.5456], ["Ga", 0.5002, 0.8344, 0.5465], ["Ga", 0.4995, 0.3329, 0.5462], ["Ga", 0.6665, 0.6667, 0.5462], ["Ga", 0.8316, 0.0004, 0.546], ["Ga", 0.6662, 0.1668, 0.5463], ["Ga", 0.8332, 0.4999, 0.5458], ["Ga", 0.9993, 0.8314, 0.5451], ["Ga", 0.0001, 0.334, 0.5458], ["N", 0.0, 0.5, 0.5323], ["N", 0.1667, 0.8333, 0.5323], ["N", 0.0, 0.0, 0.5323], ["N", 0.1667, 0.3333, 0.5323], ["N", 0.3333, 0.6667, 0.5323], ["N", 0.3333, 0.1667, 0.5323], ["N", 0.5, 0.5, 0.5323], ["N", 0.6667, 0.8333, 0.5323], ["N", 0.5, 0.0, 0.5323], ["N", 0.6667, 0.3333, 0.5323], ["N", 0.8333, 0.6667, 0.5323], ["N", 0.8333, 0.1667, 0.5323], ["Ga", 0.0, 0.5, 0.4903], ["Ga", 0.1667, 0.8333, 0.4903], ["Ga", 0.0, 0.0, 0.4903], ["Ga", 0.1667, 0.3333, 0.4903], ["Ga", 0.3333, 0.6667, 0.4903], ["Ga", 0.3333, 0.1667, 0.4903], ["Ga", 0.5, 0.5, 0.4903], ["Ga", 0.6667, 0.8333, 0.4903], ["Ga", 0.5, 0.0, 0.4903], ["Ga", 0.6667, 0.3333, 0.4903], ["Ga", 0.8333, 0.6667, 0.4903], ["Ga", 0.8333, 0.1667, 0.4903], ["N", 0.1667, 0.6667, 0.4766], ["N", 0.3333, 1.0, 0.4766], ["N", 0.1667, 0.1667, 0.4766], ["N", 0.3333, 0.5, 0.4766], ["N", 0.5, 0.8333, 0.4766], ["N", 0.5, 0.3333, 0.4766], ["N", 0.6667, 0.6667, 0.4766], ["N", 0.8333, 1.0, 0.4766], ["N", 0.6667, 0.1667, 0.4766], ["N", 0.8333, 0.5, 0.4766], ["N", 0.0, 0.8333, 0.4766], ["N", 1.0, 0.3333, 0.4766], ["Ga", 0.1667, 0.6667, 0.4346], ["Ga", 0.3333, 1.0, 0.4346], ["Ga", 0.1667, 0.1667, 0.4346], ["Ga", 0.3333, 0.5, 0.4346], ["Ga", 0.5, 0.8333, 0.4346], ["Ga", 0.5, 0.3333, 0.4346], ["Ga", 0.6667, 0.6667, 0.4346], ["Ga", 0.8333, 1.0, 0.4346], ["Ga", 0.6667, 0.1667, 0.4346], ["Ga", 0.8333, 0.5, 0.4346], ["Ga", 0.0, 0.8333, 0.4346], ["Ga", 1.0, 0.3333, 0.4346], ["N", 0.0, 0.5, 0.4209], ["N", 0.1667, 0.8333, 0.4209], ["N", 0.0, 0.0, 0.4209], ["N", 0.1667, 0.3333, 0.4209], ["N", 0.3333, 0.6667, 0.4209], ["N", 0.3333, 0.1667, 0.4209], ["N", 0.5, 0.5, 0.4209], ["N", 0.6667, 0.8333, 0.4209], ["N", 0.5, 0.0, 0.4209], ["N", 0.6667, 0.3333, 0.4209], ["N", 0.8333, 0.6667, 0.4209], ["N", 0.8333, 0.1667, 0.4209], ["Ga", 0.0, 0.5, 0.3789], ["Ga", 0.1667, 0.8333, 0.3789], ["Ga", 0.0, 0.0, 0.3789], ["Ga", 0.1667, 0.3333, 0.3789], ["Ga", 0.3333, 0.6667, 0.3789], ["Ga", 0.3333, 0.1667, 0.3789], ["Ga", 0.5, 0.5, 0.3789], ["Ga", 0.6667, 0.8333, 0.3789], ["Ga", 0.5, 0.0, 0.3789], ["Ga", 0.6667, 0.3333, 0.3789], ["Ga", 0.8333, 0.6667, 0.3789], ["Ga", 0.8333, 0.1667, 0.3789], ["N", 0.1667, 0.6667, 0.3652], ["N", 0.3333, 1.0, 0.3652], ["N", 0.1667, 0.1667, 0.3652], ["N", 0.3333, 0.5, 0.3652], ["N", 0.5, 0.8333, 0.3652], ["N", 0.5, 0.3333, 0.3652], ["N", 0.6667, 0.6667, 0.3652], ["N", 0.8333, 1.0, 0.3652], ["N", 0.6667, 0.1667, 0.3652], ["N", 0.8333, 0.5, 0.3652], ["N", 0.0, 0.8333, 0.3652], ["N", 1.0, 0.3333, 0.3652], ["H", 0.3333, 1.0, 0.3433], ["H", 0.1667, 0.1667, 0.3433], ["H", 0.3333, 0.5, 0.3433], ["H", 0.5, 0.8333, 0.3433], ["H", 0.6667, 0.6667, 0.3433], ["H", 0.6667, 0.1667, 0.3433], ["H", 0.8333, 0.5, 0.3433], ["H", 0.0, 0.8333, 0.3433], ["H", 1.0, 0.3333, 0.3433], ["Ga", 0.9965, 0.4996, 0.0012], ["Ga", 0.164, 0.832, 0.9996], ["Ga", 0.0004, 0.0014, 0.0008], ["Ga", 0.1615, 0.3317, 0.9993], ["Ga", 0.3323, 0.6628, 0.0007], ["Ga", 0.3303, 0.1636, 0.0002], ["Ga", 0.4997, 0.4965, 0.9996], ["Ga", 0.6655, 0.8301, 0.9988], ["Ga", 0.5034, 0.992, 0.0021], ["Ga", 0.6569, 0.3245, 1.0], ["Ga", 0.8323, 0.6644, 0.004], ["Ga", 0.8297, 0.1657, 0.0006], ["N", 0.1641, 0.6656, 0.0134], ["N", 0.3347, 0.9958, 0.0128], ["N", 0.1654, 0.1676, 0.0137], ["N", 0.3312, 0.4952, 0.0131], ["N", 0.5003, 0.8259, 0.015], ["N", 0.4956, 0.328, 0.0143], ["N", 0.6641, 0.6639, 0.0145], ["N", 0.8306, 0.0, 0.0133], ["N", 0.6645, 0.1648, 0.0146], ["N", 0.8258, 0.492, 0.0136], ["N", 0.002, 0.8345, 0.0152], ["N", 0.9956, 0.3327, 0.0142], ["Ga", 0.1667, 0.6671, 0.0555], ["Ga", 0.3335, 0.9995, 0.0553], ["Ga", 0.1666, 0.1672, 0.0555], ["Ga", 0.3332, 0.499, 0.0551], ["Ga", 0.5007, 0.8321, 0.0561], ["Ga", 0.4995, 0.3328, 0.0557], ["Ga", 0.6654, 0.6665, 0.0559], ["Ga", 0.8326, 0.9997, 0.0553], ["Ga", 0.6669, 0.167, 0.0561], ["Ga", 0.8321, 0.4981, 0.0559], ["Ga", 0.0013, 0.8344, 0.0563], ["Ga", 0.9997, 0.333, 0.0558], ["N", 0.0, 0.5, 0.0694], ["N", 0.1667, 0.8333, 0.0694], ["N", 0.0, 0.0, 0.0694], ["N", 0.1667, 0.3333, 0.0694], ["N", 0.3333, 0.6667, 0.0694], ["N", 0.3333, 0.1667, 0.0694], ["N", 0.5, 0.5, 0.0694], ["N", 0.6667, 0.8333, 0.0694], ["N", 0.5, 0.0, 0.0694], ["N", 0.6667, 0.3333, 0.0694], ["N", 0.8333, 0.6667, 0.0694], ["N", 0.8333, 0.1667, 0.0694], ["Ga", 0.0, 0.5, 0.1114], ["Ga", 0.1667, 0.8333, 0.1114], ["Ga", 0.0, 0.0, 0.1114], ["Ga", 0.1667, 0.3333, 0.1114], ["Ga", 0.3333, 0.6667, 0.1114], ["Ga", 0.3333, 0.1667, 0.1114], ["Ga", 0.5, 0.5, 0.1114], ["Ga", 0.6667, 0.8333, 0.1114], ["Ga", 0.5, 0.0, 0.1114], ["Ga", 0.6667, 0.3333, 0.1114], ["Ga", 0.8333, 0.6667, 0.1114], ["Ga", 0.8333, 0.1667, 0.1114], ["N", 0.1667, 0.6667, 0.1251], ["N", 0.3333, 1.0, 0.1251], ["N", 0.1667, 0.1667, 0.1251], ["N", 0.3333, 0.5, 0.1251], ["N", 0.5, 0.8333, 0.1251], ["N", 0.5, 0.3333, 0.1251], ["N", 0.6667, 0.6667, 0.1251], ["N", 0.8333, 1.0, 0.1251], ["N", 0.6667, 0.1667, 0.1251], ["N", 0.8333, 0.5, 0.1251], ["N", 0.0, 0.8333, 0.1251], ["N", 1.0, 0.3333, 0.1251], ["Ga", 0.1667, 0.6667, 0.1671], ["Ga", 0.3333, 1.0, 0.1671], ["Ga", 0.1667, 0.1667, 0.1671], ["Ga", 0.3333, 0.5, 0.1671], ["Ga", 0.5, 0.8333, 0.1671], ["Ga", 0.5, 0.3333, 0.1671], ["Ga", 0.6667, 0.6667, 0.1671], ["Ga", 0.8333, 1.0, 0.1671], ["Ga", 0.6667, 0.1667, 0.1671], ["Ga", 0.8333, 0.5, 0.1671], ["Ga", 0.0, 0.8333, 0.1671], ["Ga", 1.0, 0.3333, 0.1671], ["N", 0.0, 0.5, 0.1808], ["N", 0.1667, 0.8333, 0.1808], ["N", 0.0, 0.0, 0.1808], ["N", 0.1667, 0.3333, 0.1808], ["N", 0.3333, 0.6667, 0.1808], ["N", 0.3333, 0.1667, 0.1808], ["N", 0.5, 0.5, 0.1808], ["N", 0.6667, 0.8333, 0.1808], ["N", 0.5, 0.0, 0.1808], ["N", 0.6667, 0.3333, 0.1808], ["N", 0.8333, 0.6667, 0.1808], ["N", 0.8333, 0.1667, 0.1808], ["Ga", 0.0, 0.5, 0.2228], ["Ga", 0.1667, 0.8333, 0.2228], ["Ga", 0.0, 0.0, 0.2228], ["Ga", 0.1667, 0.3333, 0.2228], ["Ga", 0.3333, 0.6667, 0.2228], ["Ga", 0.3333, 0.1667, 0.2228], ["Ga", 0.5, 0.5, 0.2228], ["Ga", 0.6667, 0.8333, 0.2228], ["Ga", 0.5, 0.0, 0.2228], ["Ga", 0.6667, 0.3333, 0.2228], ["Ga", 0.8333, 0.6667, 0.2228], ["Ga", 0.8333, 0.1667, 0.2228], ["N", 0.1667, 0.6667, 0.2365], ["N", 0.3333, 1.0, 0.2365], ["N", 0.1667, 0.1667, 0.2365], ["N", 0.3333, 0.5, 0.2365], ["N", 0.5, 0.8333, 0.2365], ["N", 0.5, 0.3333, 0.2365], ["N", 0.6667, 0.6667, 0.2365], ["N", 0.8333, 1.0, 0.2365], ["N", 0.6667, 0.1667, 0.2365], ["N", 0.8333, 0.5, 0.2365], ["N", 0.0, 0.8333, 0.2365], ["N", 1.0, 0.3333, 0.2365], ["H", 0.3333, 1.0, 0.2584], ["H", 0.1667, 0.1667, 0.2584], ["H", 0.3333, 0.5, 0.2584], ["H", 0.5, 0.8333, 0.2584], ["H", 0.6667, 0.6667, 0.2584], ["H", 0.6667, 0.1667, 0.2584], ["H", 0.8333, 0.5, 0.2584], ["H", 0.0, 0.8333, 0.2584], ["H", 1.0, 0.3333, 0.2584], ["O", 0.6501, 0.7011, 0.8001], ["O", 0.5573, 0.3413, 0.6946], ["Ge", 0.7862, 0.9755, 0.8477], ["Ge", 0.3795, 0.49, 0.7493], ["O", 0.123, 0.3327, 0.9611], ["O", 0.3825, 0.2215, 0.7465], ["O", 0.3497, 0.9758, 0.7064], ["O", 0.5825, 0.6282, 0.8552], ["O", 0.5464, 0.0269, 0.6429], ["Ge", 0.7122, 0.4318, 0.8326], ["O", 0.114, 0.648, 0.7957], ["O", 0.9758, 0.274, 0.7889], ["O", 0.7797, 0.1045, 0.7452], ["O", 0.1777, 0.9031, 0.7586], ["O", 0.5251, 0.0624, 0.8545], ["Hf", 0.3794, 0.7942, 0.9296], ["O", 0.1785, 0.6827, 0.9144], ["O", 0.1349, 0.3137, 0.6392], ["Hf", 0.5744, 0.4072, 0.9296], ["O", 0.6806, 0.1623, 0.909], ["Ge", 0.6333, 0.1343, 0.9446], ["O", 0.4274, 0.2699, 0.9039], ["Ge", 0.6639, 0.6636, 0.7294], ["O", 0.8867, 0.0094, 0.8144], ["O", 0.8238, 0.2053, 0.9599], ["O", 0.8392, 0.2142, 0.6421], ["Hf", 0.0351, 0.3713, 0.664], ["O", 0.9855, 0.2616, 0.7024], ["O", 0.8649, 0.6864, 0.9652], ["O", 0.1595, 0.1452, 0.7961], ["O", 0.1376, 0.2054, 0.8976], ["O", 0.981, 0.6765, 0.8864], ["O", 0.1059, 0.5236, 0.8573], ["Hf", 0.6442, 0.5024, 0.6645], ["O", 0.7691, 0.9799, 0.69], ["Hf", 0.822, 0.8367, 0.7843], ["O", 0.6919, 0.8272, 0.641], ["Hf", 0.7578, 0.4105, 0.719], ["Ge", 0.5126, 0.5569, 0.8174], ["O", 0.9885, 0.5005, 0.9603], ["Ge", 0.8492, 0.8317, 0.9498], ["O", 0.8185, 0.1365, 0.8628], ["Hf", 0.2512, 0.9876, 0.6702], ["O", 0.3655, 0.6502, 0.6379], ["O", 0.668, 0.0929, 0.8015], ["O", 0.2753, 0.145, 0.8528], ["Ge", 0.2537, 0.0851, 0.8177], ["O", 0.2204, 0.762, 0.6684], ["Ge", 0.3828, 0.2649, 0.7109], ["O", 0.3525, 0.1231, 0.6399], ["O", 0.8118, 0.6038, 0.8425], ["O", 0.3931, 0.8479, 0.8061], ["Ge", 0.6824, 0.1733, 0.8717], ["O", 0.6912, 0.8131, 0.96], ["O", 0.9612, 0.4846, 0.6931], ["Ge", 0.4866, 0.6147, 0.8866], ["Ge", 0.6382, 0.8227, 0.6755], ["Ge", 0.2599, 0.1575, 0.8895], ["O", 0.9216, 0.7389, 0.786], ["Ge", 0.5366, 0.9755, 0.8233], ["O", 0.5449, 0.4132, 0.823], ["Hf", 0.0945, 0.4888, 0.7271], ["O", 0.838, 0.8782, 0.8675], ["O", 0.7258, 0.3438, 0.8629], ["O", 0.9917, 0.3657, 0.9096], ["O", 0.2713, 0.7879, 0.8573], ["O", 0.1633, 0.8371, 0.9584], ["Ge", 0.8124, 0.1288, 0.7094], ["Ge", 0.9888, 0.3471, 0.9459], ["Ge", 0.6749, 0.1876, 0.6556], ["O", 0.6152, 0.2734, 0.9594], ["O", 0.4176, 0.9971, 0.9301], ["Hf", 0.5226, 0.3082, 0.7771], ["O", 0.8242, 0.631, 0.6408], ["O", 0.0161, 0.5193, 0.6402], ["O", 0.312, 0.1484, 0.9612], ["O", 0.7154, 0.211, 0.6933], ["O", 0.099, 0.8528, 0.64], ["Hf", 0.7899, 0.2436, 0.7749], ["O", 0.8918, 0.7856, 0.9173], ["O", 0.6473, 0.676, 0.6909], ["O", 0.4782, 0.7931, 0.6884], ["O", 0.503, 0.4883, 0.6393], ["O", 0.093, 0.267, 0.8418], ["O", 0.2447, 0.1435, 0.691], ["O", 0.1489, 0.9036, 0.8186], ["O", 0.9079, 0.4178, 0.7467], ["Hf", 0.9922, 0.6638, 0.6685], ["O", 0.6118, 0.5859, 0.9054], ["Hf", 0.1172, 0.3547, 0.8791], ["O", 0.6421, 0.2648, 0.7502], ["Ge", 0.2642, 0.003, 0.9404], ["O", 0.3586, 0.5608, 0.822], ["O", 0.4412, 0.4457, 0.7808], ["Ge", 0.0989, 0.7936, 0.7881], ["O", 0.1916, 0.9931, 0.9069], ["O", 0.9904, 0.9862, 0.9617], ["O", 0.6689, 0.3358, 0.6422], ["O", 0.1825, 0.6885, 0.7311], ["O", 0.2157, 0.4643, 0.7552], ["Ge", 0.1308, 0.6705, 0.8772], ["Ge", 0.2016, 0.852, 0.7244], ["O", 0.6751, 0.5186, 0.7423], ["Hf", 0.2567, 0.6653, 0.8232], ["O", 0.4927, 0.7626, 0.9016], ["Ge", 0.32, 0.6825, 0.671], ["O", 0.6107, 0.8798, 0.8394], ["O", 0.072, 0.8313, 0.6981], ["O", 0.3486, 0.6834, 0.9624], ["O", 0.5148, 0.6619, 0.7435], ["O", 0.8103, 0.5797, 0.6934], ["O", 0.5717, 0.9824, 0.9654], ["O", 0.7945, 0.8232, 0.743], ["O", 0.4152, 0.1428, 0.8021], ["O", 0.7798, 0.4931, 0.9205], ["Ge", 0.0402, 0.1912, 0.8091], ["O", 0.52, 0.4739, 0.9619], ["Hf", 0.9642, 0.6428, 0.9314], ["Hf", 0.7921, 0.6885, 0.8783], ["O", 0.3774, 0.4206, 0.7152], ["O", 0.3159, 0.4857, 0.8873], ["O", 0.2105, 0.5174, 0.6877], ["O", 0.7299, 0.3706, 0.7996]]}, "structure_after_r2scan": {"lattice_angstrom": [[9.567, 5.524, 0.0], [-9.567, 5.524, 0.0], [0.0, 0.0, 46.63]], "sites_fractional": [["Ga", 0.0017, 0.5041, 0.6008], ["Ga", 0.1601, 0.8371, 0.6034], ["Ga", 0.0002, 0.9992, 0.5963], ["Ga", 0.1682, 0.3345, 0.6013], ["Ga", 0.3329, 0.6671, 0.6009], ["Ga", 0.3382, 0.1633, 0.6035], ["Ga", 0.4953, 0.4999, 0.601], ["Ga", 0.663, 0.8305, 0.603], ["Ga", 0.5021, 0.0026, 0.6031], ["Ga", 0.6663, 0.3365, 0.601], ["Ga", 0.8289, 0.6642, 0.6019], ["Ga", 0.8373, 0.1746, 0.6017], ["N", 0.1675, 0.6734, 0.5885], ["N", 0.3326, 0.9945, 0.5882], ["N", 0.1702, 0.1653, 0.5887], ["N", 0.3309, 0.4992, 0.5867], ["N", 0.5022, 0.837, 0.5885], ["N", 0.4985, 0.3318, 0.5879], ["N", 0.6653, 0.6672, 0.5878], ["N", 0.8331, 0.0035, 0.5894], ["N", 0.6679, 0.1694, 0.5882], ["N", 0.8331, 0.5004, 0.5875], ["N", 0.9929, 0.8302, 0.5867], ["N", 0.0014, 0.3367, 0.5872], ["Ga", 0.1673, 0.6683, 0.5465], ["Ga", 0.3334, 0.9988, 0.5467], ["Ga", 0.1691, 0.168, 0.546], ["Ga", 0.3333, 0.5, 0.5457], ["Ga", 0.5004, 0.8344, 0.5466], ["Ga", 0.4997, 0.3329, 0.5463], ["Ga", 0.6666, 0.6667, 0.5463], ["Ga", 0.8318, 0.0003, 0.5461], ["Ga", 0.6662, 0.1669, 0.5463], ["Ga", 0.8332, 0.4998, 0.5459], ["Ga", 0.9992, 0.8314, 0.5452], ["Ga", 0.0002, 0.3341, 0.5459], ["N", 0.0, 0.5, 0.5323], ["N", 0.1667, 0.8333, 0.5323], ["N", 0.0, 0.0, 0.5323], ["N", 0.1667, 0.3333, 0.5323], ["N", 0.3333, 0.6667, 0.5323], ["N", 0.3333, 0.1667, 0.5323], ["N", 0.5, 0.5, 0.5323], ["N", 0.6667, 0.8333, 0.5323], ["N", 0.5, 0.0, 0.5323], ["N", 0.6667, 0.3333, 0.5323], ["N", 0.8333, 0.6667, 0.5323], ["N", 0.8333, 0.1667, 0.5323], ["Ga", 0.0, 0.5, 0.4903], ["Ga", 0.1667, 0.8333, 0.4903], ["Ga", 0.0, 0.0, 0.4903], ["Ga", 0.1667, 0.3333, 0.4903], ["Ga", 0.3333, 0.6667, 0.4903], ["Ga", 0.3333, 0.1667, 0.4903], ["Ga", 0.5, 0.5, 0.4903], ["Ga", 0.6667, 0.8333, 0.4903], ["Ga", 0.5, 0.0, 0.4903], ["Ga", 0.6667, 0.3333, 0.4903], ["Ga", 0.8333, 0.6667, 0.4903], ["Ga", 0.8333, 0.1667, 0.4903], ["N", 0.1667, 0.6667, 0.4766], ["N", 0.3333, 1.0, 0.4766], ["N", 0.1667, 0.1667, 0.4766], ["N", 0.3333, 0.5, 0.4766], ["N", 0.5, 0.8333, 0.4766], ["N", 0.5, 0.3333, 0.4766], ["N", 0.6667, 0.6667, 0.4766], ["N", 0.8333, 1.0, 0.4766], ["N", 0.6667, 0.1667, 0.4766], ["N", 0.8333, 0.5, 0.4766], ["N", 0.0, 0.8333, 0.4766], ["N", 1.0, 0.3333, 0.4766], ["Ga", 0.1667, 0.6667, 0.4346], ["Ga", 0.3333, 1.0, 0.4346], ["Ga", 0.1667, 0.1667, 0.4346], ["Ga", 0.3333, 0.5, 0.4346], ["Ga", 0.5, 0.8333, 0.4346], ["Ga", 0.5, 0.3333, 0.4346], ["Ga", 0.6667, 0.6667, 0.4346], ["Ga", 0.8333, 1.0, 0.4346], ["Ga", 0.6667, 0.1667, 0.4346], ["Ga", 0.8333, 0.5, 0.4346], ["Ga", 0.0, 0.8333, 0.4346], ["Ga", 1.0, 0.3333, 0.4346], ["N", 0.0, 0.5, 0.4209], ["N", 0.1667, 0.8333, 0.4209], ["N", 0.0, 0.0, 0.4209], ["N", 0.1667, 0.3333, 0.4209], ["N", 0.3333, 0.6667, 0.4209], ["N", 0.3333, 0.1667, 0.4209], ["N", 0.5, 0.5, 0.4209], ["N", 0.6667, 0.8333, 0.4209], ["N", 0.5, 0.0, 0.4209], ["N", 0.6667, 0.3333, 0.4209], ["N", 0.8333, 0.6667, 0.4209], ["N", 0.8333, 0.1667, 0.4209], ["Ga", 0.0, 0.5, 0.3789], ["Ga", 0.1667, 0.8333, 0.3789], ["Ga", 0.0, 0.0, 0.3789], ["Ga", 0.1667, 0.3333, 0.3789], ["Ga", 0.3333, 0.6667, 0.3789], ["Ga", 0.3333, 0.1667, 0.3789], ["Ga", 0.5, 0.5, 0.3789], ["Ga", 0.6667, 0.8333, 0.3789], ["Ga", 0.5, 0.0, 0.3789], ["Ga", 0.6667, 0.3333, 0.3789], ["Ga", 0.8333, 0.6667, 0.3789], ["Ga", 0.8333, 0.1667, 0.3789], ["N", 0.1667, 0.6667, 0.3652], ["N", 0.3333, 1.0, 0.3652], ["N", 0.1667, 0.1667, 0.3652], ["N", 0.3333, 0.5, 0.3652], ["N", 0.5, 0.8333, 0.3652], ["N", 0.5, 0.3333, 0.3652], ["N", 0.6667, 0.6667, 0.3652], ["N", 0.8333, 1.0, 0.3652], ["N", 0.6667, 0.1667, 0.3652], ["N", 0.8333, 0.5, 0.3652], ["N", 0.0, 0.8333, 0.3652], ["N", 1.0, 0.3333, 0.3652], ["H", 0.3333, 1.0, 0.3433], ["H", 0.1667, 0.1667, 0.3433], ["H", 0.3333, 0.5, 0.3433], ["H", 0.5, 0.8333, 0.3433], ["H", 0.6667, 0.6667, 0.3433], ["H", 0.6667, 0.1667, 0.3433], ["H", 0.8333, 0.5, 0.3433], ["H", 0.0, 0.8333, 0.3433], ["H", 1.0, 0.3333, 0.3433], ["Ga", 0.9988, 0.5019, 0.0008], ["Ga", 0.1639, 0.8328, 0.9993], ["Ga", 0.0018, 0.0027, 0.0009], ["Ga", 0.1674, 0.3358, 0.9995], ["Ga", 0.3359, 0.6675, 0.9984], ["Ga", 0.3346, 0.1623, 0.9989], ["Ga", 0.5018, 0.498, 0.9989], ["Ga", 0.6669, 0.8322, 0.9993], ["Ga", 0.505, 0.9987, 0.0012], ["Ga", 0.6629, 0.3309, 0.0006], ["Ga", 0.8335, 0.6666, 0.0037], ["Ga", 0.8341, 0.1681, 0.0018], ["N", 0.167, 0.6675, 0.0128], ["N", 0.3344, 0.9951, 0.0133], ["N", 0.1705, 0.1695, 0.0128], ["N", 0.3355, 0.5007, 0.0127], ["N", 0.5018, 0.8311, 0.0139], ["N", 0.4975, 0.3288, 0.0139], ["N", 0.6653, 0.6654, 0.0145], ["N", 0.8329, 0.0019, 0.0139], ["N", 0.6689, 0.1692, 0.0148], ["N", 0.8307, 0.4968, 0.014], ["N", 0.0028, 0.8358, 0.0151], ["N", 0.0001, 0.3355, 0.0142], ["Ga", 0.1675, 0.6675, 0.0551], ["Ga", 0.3333, 0.9992, 0.0553], ["Ga", 0.1677, 0.1675, 0.0551], ["Ga", 0.3341, 0.5004, 0.0549], ["Ga", 0.5004, 0.8326, 0.0555], ["Ga", 0.4993, 0.3328, 0.0555], ["Ga", 0.6655, 0.6664, 0.0558], ["Ga", 0.8328, 0.9997, 0.0557], ["Ga", 0.6669, 0.1672, 0.0562], ["Ga", 0.8327, 0.4989, 0.056], ["Ga", 0.0013, 0.8343, 0.0563], ["Ga", 0.0003, 0.3337, 0.0559], ["N", 0.0, 0.5, 0.0694], ["N", 0.1667, 0.8333, 0.0694], ["N", 0.0, 0.0, 0.0694], ["N", 0.1667, 0.3333, 0.0694], ["N", 0.3333, 0.6667, 0.0694], ["N", 0.3333, 0.1667, 0.0694], ["N", 0.5, 0.5, 0.0694], ["N", 0.6667, 0.8333, 0.0694], ["N", 0.5, 0.0, 0.0694], ["N", 0.6667, 0.3333, 0.0694], ["N", 0.8333, 0.6667, 0.0694], ["N", 0.8333, 0.1667, 0.0694], ["Ga", 0.0, 0.5, 0.1114], ["Ga", 0.1667, 0.8333, 0.1114], ["Ga", 0.0, 0.0, 0.1114], ["Ga", 0.1667, 0.3333, 0.1114], ["Ga", 0.3333, 0.6667, 0.1114], ["Ga", 0.3333, 0.1667, 0.1114], ["Ga", 0.5, 0.5, 0.1114], ["Ga", 0.6667, 0.8333, 0.1114], ["Ga", 0.5, 0.0, 0.1114], ["Ga", 0.6667, 0.3333, 0.1114], ["Ga", 0.8333, 0.6667, 0.1114], ["Ga", 0.8333, 0.1667, 0.1114], ["N", 0.1667, 0.6667, 0.1251], ["N", 0.3333, 1.0, 0.1251], ["N", 0.1667, 0.1667, 0.1251], ["N", 0.3333, 0.5, 0.1251], ["N", 0.5, 0.8333, 0.1251], ["N", 0.5, 0.3333, 0.1251], ["N", 0.6667, 0.6667, 0.1251], ["N", 0.8333, 1.0, 0.1251], ["N", 0.6667, 0.1667, 0.1251], ["N", 0.8333, 0.5, 0.1251], ["N", 0.0, 0.8333, 0.1251], ["N", 1.0, 0.3333, 0.1251], ["Ga", 0.1667, 0.6667, 0.1671], ["Ga", 0.3333, 1.0, 0.1671], ["Ga", 0.1667, 0.1667, 0.1671], ["Ga", 0.3333, 0.5, 0.1671], ["Ga", 0.5, 0.8333, 0.1671], ["Ga", 0.5, 0.3333, 0.1671], ["Ga", 0.6667, 0.6667, 0.1671], ["Ga", 0.8333, 1.0, 0.1671], ["Ga", 0.6667, 0.1667, 0.1671], ["Ga", 0.8333, 0.5, 0.1671], ["Ga", 0.0, 0.8333, 0.1671], ["Ga", 1.0, 0.3333, 0.1671], ["N", 0.0, 0.5, 0.1808], ["N", 0.1667, 0.8333, 0.1808], ["N", 0.0, 0.0, 0.1808], ["N", 0.1667, 0.3333, 0.1808], ["N", 0.3333, 0.6667, 0.1808], ["N", 0.3333, 0.1667, 0.1808], ["N", 0.5, 0.5, 0.1808], ["N", 0.6667, 0.8333, 0.1808], ["N", 0.5, 0.0, 0.1808], ["N", 0.6667, 0.3333, 0.1808], ["N", 0.8333, 0.6667, 0.1808], ["N", 0.8333, 0.1667, 0.1808], ["Ga", 0.0, 0.5, 0.2228], ["Ga", 0.1667, 0.8333, 0.2228], ["Ga", 0.0, 0.0, 0.2228], ["Ga", 0.1667, 0.3333, 0.2228], ["Ga", 0.3333, 0.6667, 0.2228], ["Ga", 0.3333, 0.1667, 0.2228], ["Ga", 0.5, 0.5, 0.2228], ["Ga", 0.6667, 0.8333, 0.2228], ["Ga", 0.5, 0.0, 0.2228], ["Ga", 0.6667, 0.3333, 0.2228], ["Ga", 0.8333, 0.6667, 0.2228], ["Ga", 0.8333, 0.1667, 0.2228], ["N", 0.1667, 0.6667, 0.2365], ["N", 0.3333, 1.0, 0.2365], ["N", 0.1667, 0.1667, 0.2365], ["N", 0.3333, 0.5, 0.2365], ["N", 0.5, 0.8333, 0.2365], ["N", 0.5, 0.3333, 0.2365], ["N", 0.6667, 0.6667, 0.2365], ["N", 0.8333, 1.0, 0.2365], ["N", 0.6667, 0.1667, 0.2365], ["N", 0.8333, 0.5, 0.2365], ["N", 0.0, 0.8333, 0.2365], ["N", 1.0, 0.3333, 0.2365], ["H", 0.3333, 1.0, 0.2584], ["H", 0.1667, 0.1667, 0.2584], ["H", 0.3333, 0.5, 0.2584], ["H", 0.5, 0.8333, 0.2584], ["H", 0.6667, 0.6667, 0.2584], ["H", 0.6667, 0.1667, 0.2584], ["H", 0.8333, 0.5, 0.2584], ["H", 0.0, 0.8333, 0.2584], ["H", 1.0, 0.3333, 0.2584], ["O", 0.6461, 0.7004, 0.7992], ["O", 0.5577, 0.3386, 0.6945], ["Ge", 0.7825, 0.9704, 0.8489], ["Ge", 0.3837, 0.4929, 0.7492], ["O", 0.1409, 0.3473, 0.961], ["O", 0.3877, 0.2212, 0.7464], ["O", 0.347, 0.9763, 0.7071], ["O", 0.5813, 0.6197, 0.8541], ["O", 0.5489, 0.0254, 0.6427], ["Ge", 0.7183, 0.4307, 0.8321], ["O", 0.1112, 0.6555, 0.7969], ["O", 0.982, 0.2768, 0.7906], ["O", 0.7869, 0.1024, 0.7458], ["O", 0.1712, 0.9035, 0.7594], ["O", 0.5209, 0.0565, 0.8546], ["Hf", 0.3626, 0.7494, 0.9215], ["O", 0.1492, 0.6465, 0.9129], ["O", 0.1365, 0.3157, 0.6392], ["Hf", 0.5903, 0.416, 0.9296], ["O", 0.6632, 0.177, 0.9098], ["Ge", 0.6695, 0.1628, 0.9461], ["O", 0.4546, 0.2718, 0.904], ["Ge", 0.6701, 0.6613, 0.7295], ["O", 0.8858, 0.0139, 0.8155], ["O", 0.8421, 0.207, 0.96], ["O", 0.8411, 0.2143, 0.642], ["Hf", 0.0359, 0.3714, 0.6641], ["O", 0.9875, 0.2609, 0.7023], ["O", 0.8547, 0.6829, 0.9646], ["O", 0.1658, 0.1525, 0.7993], ["O", 0.1982, 0.2637, 0.8988], ["O", 0.9999, 0.7127, 0.8856], ["O", 0.0931, 0.5201, 0.855], ["Hf", 0.6443, 0.5017, 0.6649], ["O", 0.7736, 0.9783, 0.69], ["Hf", 0.8148, 0.8452, 0.7844], ["O", 0.693, 0.8267, 0.641], ["Hf", 0.7597, 0.4063, 0.719], ["Ge", 0.5118, 0.5539, 0.8167], ["O", 0.9878, 0.5004, 0.9599], ["Ge", 0.8468, 0.8353, 0.9501], ["O", 0.8071, 0.1223, 0.8665], ["Hf", 0.25, 0.9865, 0.6706], ["O", 0.366, 0.6509, 0.638], ["O", 0.6692, 0.0935, 0.8016], ["O", 0.294, 0.163, 0.8539], ["Ge", 0.2656, 0.0952, 0.8195], ["O", 0.222, 0.7638, 0.6677], ["Ge", 0.3839, 0.2636, 0.7111], ["O", 0.3536, 0.1204, 0.64], ["O", 0.8209, 0.5985, 0.8439], ["O", 0.3934, 0.8457, 0.8061], ["Ge", 0.6761, 0.1677, 0.8725], ["O", 0.6908, 0.8217, 0.9604], ["O", 0.9616, 0.4833, 0.693], ["Ge", 0.5018, 0.6322, 0.8857], ["Ge", 0.6401, 0.8216, 0.6757], ["Ge", 0.2842, 0.1742, 0.8908], ["O", 0.9268, 0.7645, 0.7913], ["Ge", 0.5375, 0.9745, 0.8232], ["O", 0.5543, 0.4161, 0.8214], ["Hf", 0.0983, 0.4918, 0.7272], ["O", 0.8375, 0.8723, 0.8669], ["O", 0.7293, 0.3369, 0.8613], ["O", 0.9903, 0.3487, 0.9095], ["O", 0.282, 0.7763, 0.8596], ["O", 0.1451, 0.8322, 0.9582], ["Ge", 0.8164, 0.1261, 0.7099], ["Ge", 0.0048, 0.3569, 0.9459], ["Ge", 0.6767, 0.1856, 0.6558], ["O", 0.6539, 0.3057, 0.9598], ["O", 0.3771, 0.932, 0.9227], ["Hf", 0.5296, 0.3115, 0.7766], ["O", 0.8242, 0.6293, 0.6409], ["O", 0.0167, 0.519, 0.6401], ["O", 0.3458, 0.1327, 0.9604], ["O", 0.7169, 0.2064, 0.6934], ["O", 0.0974, 0.8529, 0.6399], ["Hf", 0.796, 0.2443, 0.7754], ["O", 0.8931, 0.7945, 0.9175], ["O", 0.6489, 0.6744, 0.6908], ["O", 0.4805, 0.7941, 0.6884], ["O", 0.5055, 0.488, 0.6392], ["O", 0.0835, 0.2613, 0.8456], ["O", 0.2452, 0.1449, 0.6909], ["O", 0.1687, 0.9133, 0.8209], ["O", 0.9109, 0.4141, 0.7463], ["Hf", 0.9918, 0.6633, 0.6688], ["O", 0.6119, 0.5842, 0.9048], ["Hf", 0.1316, 0.3753, 0.8799], ["O", 0.6471, 0.2618, 0.7502], ["Ge", 0.2689, 0.9859, 0.9385], ["O", 0.3546, 0.5532, 0.8226], ["O", 0.4419, 0.445, 0.7805], ["Ge", 0.1004, 0.8045, 0.7907], ["O", 0.1917, 0.0123, 0.9083], ["O", 0.9885, 0.9898, 0.9621], ["O", 0.6706, 0.3339, 0.6424], ["O", 0.1811, 0.6905, 0.7308], ["O", 0.223, 0.475, 0.7555], ["Ge", 0.1222, 0.6668, 0.8754], ["Ge", 0.1991, 0.8542, 0.7255], ["O", 0.6754, 0.5131, 0.7425], ["Hf", 0.2576, 0.664, 0.8227], ["O", 0.5391, 0.7909, 0.9007], ["Ge", 0.3216, 0.6844, 0.6711], ["O", 0.6105, 0.8754, 0.8379], ["O", 0.071, 0.83, 0.6983], ["O", 0.3485, 0.6855, 0.9599], ["O", 0.5215, 0.6632, 0.7428], ["O", 0.8102, 0.5778, 0.6939], ["O", 0.5659, 0.0095, 0.9638], ["O", 0.8029, 0.8193, 0.7427], ["O", 0.4222, 0.1481, 0.8021], ["O", 0.7931, 0.5118, 0.9157], ["Ge", 0.0418, 0.1928, 0.8119], ["O", 0.5203, 0.4723, 0.9614], ["Hf", 0.9722, 0.6571, 0.9308], ["Hf", 0.7973, 0.6855, 0.879], ["O", 0.377, 0.4187, 0.7154], ["O", 0.3206, 0.5503, 0.8918], ["O", 0.2117, 0.5195, 0.6877], ["O", 0.7399, 0.3752, 0.7988]]}, "definitions": "The barrier for holes is the channel's valence edge less the insulator's, and that for electrons is the insulator's conduction edge less the channel's. By our own rule, the glass's valence edge passes over one filled level for every 20 anions, which in oxides usually puts it 0.2 to 0.7 eV under the highest, and with nitrogen can put it further. Its conduction edge passes over up to as many empty levels that are spread over fewer than ten atoms.", "run_times": ["r²SCAN and HSE06 on the channel's crystal (4 atoms): 11 s on 16 vCPUs (Intel Xeon).", "melt, quench and vibrations of the glass with PET-MAD, 6 runs (105 atoms): 1,406 to 3,034 s each on 4 vCPUs (AMD EPYC).", "r²SCAN relaxation of the glass in the DFT code, 6 runs (105 atoms): 197 to 761 s each on 16 vCPUs (Intel Xeon).", "levels of the glass in the DFT code, once with HSE06 and twice with dielectric-dependent PBE0, 6 runs (105 atoms): 681 to 1,047 s each on 16 vCPUs (Intel Xeon).", "melt and quench of the insulator on the channel with PET-MAD, 10 runs (291 atoms): 1,148 to 2,631 s each on 16 vCPUs (AMD EPYC).", "r²SCAN relaxation of the stack in the DFT code, 10 runs (381 atoms): 416 to 1,495 s each on 16 vCPUs (Intel Xeon)."]}